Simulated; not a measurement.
{"formula": "Y3Ir2AuZn3", "space_group": "P-62m", "property": "electric field gradients and quadrupole couplings", "method": {"name": "r²SCAN", "program": "dft", "known_error": "These runs use's own PAW data, which differ from the ground state's."}, "notes": ["The gradients are for atoms at rest. Vzz is the tensor's principal value of largest size. A coupling is the size of eQVzz/h, for the isotope's tabulated quadrupole moment Q (Stone, IAEA, INDC(NDS)-0833, 2021).", "Spin–orbit coupling is left out, which can move the gradients at and beside Ir and Au. In our tests it moved some heavy elements' by next to nothing, and Bi's in Bi₂Se₃ by over half."], "caution": "Some of these results are doubtful; see the notes after them.", "structure": {"cell": {"a": 7.237, "c": 3.852}, "sites": [["Y", "3f", 0.4111, 0, 0], ["Ir", "2d", "1/3", "2/3", 0.5], ["Au", "1a", 0, 0, 0], ["Zn", "3g", 0.7369, 0, 0.5]], "relaxed_in": "r²SCAN", "starting_structure": "a calculated one from the Open Quantum Materials Database"}, "values": {"sites": {"Y": {"Vzz_1e21_V_per_m2": 3.63, "asymmetry": 0.87}, "Ir": {"Vzz_1e21_V_per_m2": 23.6, "asymmetry": 0.0, "isotope": "191Ir", "quadrupole_coupling_size_MHz": 466, "highest_NQR_line_MHz": 233}, "Au": {"Vzz_1e21_V_per_m2": 12.5, "asymmetry": 0.0, "Vzz_axis": "along c", "isotope": "197Au", "quadrupole_coupling_size_MHz": 165, "highest_NQR_line_MHz": 82.5}, "Zn": {"Vzz_1e21_V_per_m2": 1.49, "asymmetry": 0.34, "isotope": "67Zn", "quadrupole_coupling_size_MHz": 4.38, "highest_NQR_line_MHz": 1.29}}}, "ground_state": {"method": "r²SCAN", "program": "dft", "energy_above_hull_meV_per_atom": 8, "magnetic_order": "none"}, "notes_on_the_results": {"notes": ["At Au, a coarser mesh of k-points changes the gradient by 6%.", "By Löwdin's projections in the DFT code, Au's d orbitals hold 9.68 electrons, and dxy + dx²−y² − (dxz + dyz)/2 − dz² is −0.03, with z along the axis of Vzz. These counts move charge from anions to cations, so they compare only between sites with like neighbours, and to about 0.03 electron. A positive imbalance makes Vzz more positive, but uneven p orbitals, which aren't counted, often outweigh it.", "The gradient at Au is less sure than the known error says. Those of linear gold(I) were 11 to 38% too small, and those of square-planar gold(III) up to 1.9 mm/s off, most of all where the measured one is near zero.", "The gradient at Ir is less sure than the known error says.", "At Y, Ir and Zn, a coarser mesh of k-points may change the gradient by up to a quarter, or by 0.04 × 10²¹ V/m² where it is small.", "Where the asymmetry is near 1, Vzz's sign and axis say little."]}, "run_times": {"this_property": ["r²SCAN single point with electric field gradients (9 atoms, 3,024 k-points): 52 s on 4 vCPUs (Intel Xeon).", "r²SCAN single point with electric field gradients on a coarser k-mesh as a check (9 atoms, 1,377 k-points): 74 s on 4 vCPUs (Intel Xeon).", "r²SCAN single point (9 atoms, 637 k-points): 31 s on 4 vCPUs (AMD EPYC).", "Together these used 10 vCPU-minutes."]}}